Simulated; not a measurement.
{"formula": "OsS2", "space_group": "Pa-3", "property": "relaxed structure and ground state", "method": {"name": "r²SCAN", "program": "dft", "spin_orbit_shift_from": {"band gap": "r²SCAN+SOC", "formation energy": "r²SCAN+SOC"}, "in_general": "The crystal is relaxed with density functional theory in a plane-wave PAW code, using r²SCAN, a meta-GGA functional, with spin. DFT starts from a learned potential's guess (PET-MAD or PET-OMat) where that lies near the starting structure, and from the starting structure too where the guess goes far. A few collinear magnetic orders are tried wherever a moment survives, and the relaxation keeps the starting symmetry unless such an order lowers it. All this is at 0 K, for perfectly ordered crystals, without zero-point energy, spin–orbit coupling, a Hubbard U or long-range dispersion forces."}, "structure": {"cell": {"a": 5.638}, "sites": [["Os", "4a", 0, 0, 0], ["S", "8c", 0.385, 0.385, 0.385]], "relaxed_in": "r²SCAN", "starting_structure": "a measured one from the Crystallography Open Database", "before_relaxation": {"space_group": "Pa-3", "cell": {"a": 5.619}, "sites": [["Os", "4a", 0, 0, 0], ["S", "8c", 0.3862, 0.3862, 0.3862]]}}, "values": {"volume_Å3_per_atom": 14.94, "density_g_per_cm3": 9.42, "formation_energy_eV_per_atom": -0.496, "cohesive_energy_eV_per_atom": 5.17, "band_gap_eV": 0.15, "least_direct_gap_eV": 0.44, "formation_energy_with_spin_orbit_eV_per_atom": -0.481, "band_gap_with_spin_orbit_eV": 0.08, "magnetic_order": "none"}, "measured": ["Measured at an unlisted temperature: a = 5.619 Å (Stingl et al., Zeitschrift für Kristallographie, 1992; COD 9008419). The relaxed volume is 1.0% larger. In the measured cell, the relaxed fractional coordinates put every atom within 0.02 Å of its measured place."], "notes_on_the_results": {"notes": ["Relaxed OsS₂: space group Pa-3, 12 atoms in the primitive cell, 14.94 Å³ per atom, 9.42 g/cm³", "Neighbours: Os has 6 S at 2.36 Å [OsS₆ octahedron, angles 86 to 94°]. S has 1 S at 2.25 Å and 3 Os at 2.36 Å. The shortest Os–Os distance is 3.99 Å.", "Formation energy: −0.496 eV per atom, from hcp Os (space group P6_3/mmc) and orthorhombic S₈ (space group Fddd).", "Cohesive energy: 5.17 eV per atom, from free atoms. The elements' own are Os 8.12, S 2.95. The calculated values leave out spin–orbit coupling, which lowers the cohesive energy of this crystal by 0.14 eV per atom, to 5.03. That estimate combines the change in its formation energy with those in the elements' own cohesive energies.", "Magnetism: no moments survive from a start with parallel spins.", "Band gap (r²SCAN): 0.15 eV, indirect, from a point near k = (0.45, 0, 0) to Γ. The least direct gap is 0.44 eV, at Γ. Here k is in the reciprocal axes of the conventional cell.", "Band gap in r²SCAN, with spin–orbit coupling: 0.08 eV, against 0.15 eV without it. With it the least direct gap is 0.22 eV. The gaps alone don't show whether the coupling has inverted the bands.", "In r²SCAN the coupling raises the formation energy by 0.015 eV per atom, to −0.481."]}, "run_times": {"this_calculation": ["r²SCAN single point, 6 runs (12 atoms): from 1 s (5×5×5 k-mesh) to 13 s (54 k-points, spin-polarised) on 4 vCPUs, summing to 34 s.", "r²SCAN relaxation (12 atoms, 5×5×5 k-mesh, 4 steps): 13 s on 4 vCPUs (Intel Xeon).", "r²SCAN single point with band energies, 3 runs (12 atoms, 128 k-points): from 6 s (bands at 13 k-points) to 11 s (bands at 7 k-points) on 4 vCPUs (Intel Xeon), summing to 26 s.", "r²SCAN+SOC single point with band energies, 2 runs (12 atoms, 5×5×5 k-mesh, bands at 9 k-points): 30 to 45 s each on 4 vCPUs (Intel Xeon 6975P-C).", "r²SCAN+SOC single point with band energies (12 atoms, 5×5×5 k-mesh, with a search for the band edges over many further k-points): 6 s on one H100 GPU.", "Together these used 9.9 vCPU-minutes and 6 s of an H100."]}}